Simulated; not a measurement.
{"formula": "Cs3Rb2(O2)4", "space_group": "C2/m", "property": "relaxed structure and formation energy", "method": {"name": "r²SCAN+rVV10", "program": "dft", "known_error": "On compounds with a large volume per atom in our tests, it missed measured formation enthalpies by 0.06 eV per atom and volumes by 1.7% on average. Its competing phases and elements may have used any of our builds. Put on one zero, their energies agreed within 0.13 meV per atom in nine of ten, but about one magnetic run in fifty ended in another state."}, "notes": ["A learned potential took the relaxation's first steps, and DFT finished it. No distortion of lower symmetry was looked for, except any that an order of spins or orbitals brings, so the crystal may be unstable against one.", "The hull is built from a list of measured and predicted phases of these elements, in the same method. Most of those were relaxed by a learned potential and then loosely by DFT, which in a few left the potential's cell as it was.", "The states at the Fermi level are averaged over about 0.1 eV.", "A label such as Cs1 counts that element's sites, in the structure's order.", "The formation energy is relative to bcc Cs, bcc Rb and O₂ molecules.", "Our list of phases has no other structure of this formula, so none was compared.", "r²SCAN+rVV10 can give a metal moments that are too large, or that the real one lacks, and can choose the wrong order."], "caution": "Some of these results are doubtful; see the notes after them.", "values": {"formation_energy_eV_per_atom": -1.026, "energy_above_hull_meV_per_atom": 45, "cohesive_energy_eV_per_atom": 3.09, "band_gap_eV": 0.0, "states_at_fermi_level_per_eV_per_atom": 0.57, "unenhanced_sommerfeld_coefficient_mJ_per_K2_per_mol_of_atoms": 1.34, "density_g_per_cm3": 3.79, "volume_Å3_per_atom": 23.51, "magnetic_order": "ferromagnetic", "kind_of_order_is_decided_in_this_method": false, "net_moment_μB_per_formula_unit": 3.0, "dimensions_of_bonding": 3, "is_polar": false, "nearest_neighbours_Å": {"O–O": 1.33, "Rb–O": 2.72, "Cs–O": 2.95}, "neighbours": {"Cs1": "8 O (4 at 2.95, 2 at 3.04 and 2 at 3.38 Å)", "Cs2": "8 O at 3.01 to 3.28 Å", "Rb": "7 O at 2.72 to 3.05 Å", "O1": "1 O at 1.33 Å, 1 Rb at 2.79 Å and 3 Cs (1 at 3.04 and 2 at 3.14 Å)", "O2": "1 O at 1.33 Å, 2 Rb at 2.95 and 3.05 Å and 3 Cs (2 at 3.28 and 1 at 3.38 Å)", "O3": "1 O at 1.41 Å, 2 Rb at 2.72 and 2.76 Å and 3 Cs (1 at 2.95, 1 at 3.01 and 1 at 3.04 Å)"}, "shortest_distances_of_other_pairs_Å": {"Rb–Rb": 3.24, "Cs–Rb": 3.86}, "lowest_mixture_of_other_formulas": [{"formula": "Cs4(O2)3", "space_group": "I-43d", "share_of_atoms": 0.577, "formation_energy_eV_per_atom": -1.102, "structure_is_from": "the Materials Project"}, {"formula": "RbO2", "space_group": "Immm", "share_of_atoms": 0.346, "formation_energy_eV_per_atom": -0.992, "structure_is_by_analogy": true}, {"formula": "Rb2O2", "space_group": "Immm", "share_of_atoms": 0.077, "formation_energy_eV_per_atom": -1.185, "structure_is_from": "the Materials Project"}], "energy_above_that_mixture_meV_per_atom": 45}, "structure": {"cell": {"a": 10.908, "b": 9.541, "c": 7.984, "beta": 132.65}, "sites": [["Cs", "2a", 0, 0, 0], ["Cs", "4h", 0, 0.2696, 0.5], ["Rb", "4i", 0.3322, 0, 0.9573], ["O", "4i", 0.1626, 0, 0.495], ["O", "4i", 0.3161, 0, 0.5727], ["O", "8j", 0.1927, 0.2166, 0.0001]], "relaxed_in": "r²SCAN+rVV10", "before_relaxation": {"source": "a calculated one from the Alexandria database", "space_group": "C2/m", "cell": {"a": 11.339, "b": 9.69, "c": 8.119, "beta": 131.5}, "sites": [["Cs", "2a", 0, 0, 0], ["Cs", "4h", 0, 0.2628, 0.5], ["Rb", "4i", 0.3335, 0, 0.9535], ["O", "4i", 0.1873, 0, 0.5039], ["O", "4i", 0.3413, 0, 0.5985], ["O", "8j", 0.1959, 0.2152, 0.0023]]}}, "notes_on_the_results": {"notes": ["The magnetic order is undecided, since the lowest states are too close to rank with confidence.", "The crystal's O₂ or O₃ groups have unpaired electrons, which r²SCAN+rVV10 spreads into a band. The superoxides of K, Rb and Cs are really insulators (Kováčik et al., 2012, arXiv:1206.1423), and this crystal may well be one too."]}, "run_times": {"relaxation_and_ground_state": ["The learned potential PET-MAD, first guess at the structure, which DFT may not use (13 atoms): 16 s on 4 vCPUs (AMD EPYC).", "r²SCAN+rVV10 single point (13 atoms, 32 k-points, spin-polarised): 20 s on 4 vCPUs (Intel Xeon).", "r²SCAN+rVV10 single point, 22 runs: from 5 s (13 atoms, 100 k-points, spin-polarised, light settings) to 62 s (26 atoms, 180 k-points, spin-polarised) on 16 vCPUs, summing to 6.3 min.", "r²SCAN+rVV10 relaxation (13 atoms, 5×5×5 k-mesh, spin-polarised, 8 steps): 49 s on 16 vCPUs (Intel Xeon).", "r²SCAN+rVV10 single point with band energies, 2 runs (13 atoms, 360 k-points, spin-polarised): 18 s (bands at 25 k-points) and 63 s (bands at 239 k-points) on 16 vCPUs.", "Together these used 2.3 vCPU-hours."]}}